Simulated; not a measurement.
{"formula": "GdCrTeO6", "space_group": "P-31c", "property": "orbital make-up of the electronic states", "method": {"name": "r²SCAN+U (U = 1 eV on Cr), with Löwdin's projections of the states", "program": "our DFT code", "known_error": "In our tests on eleven compounds of Cr to Ni, VASP's U, which acts on other orbitals than our DFT code's, gave the d states 1 to 9 points more of the valence edge, in one made the lowest empty state another band's, and moved the d states' centre up by up to 0.4 eV and the anion's p down by up to 0.6 in the five where those were compared, while another choice of orbitals often changes a share by 10 to 60% of itself."}, "notes": ["Our DFT code projects the states on free atoms' orbitals, made orthogonal by Löwdin's method, and our own script averages over energy, so counts and shares are approximate.", "A shell's centre is the mean energy of the middle 80% of its filled states, over all its element's atoms, and its marks are the means around their 10% and 90% points. Its count includes its share of the bonds, so a formally empty shell has one too.", "What a shell has below the lowest energy that is counted, as in the 2s bands of N, O and F, is left out, so its count can be short.", "r²SCAN puts Gd's filled 4f states about 3 eV too high, and its empty ones too low.", "Energies are from the valence-band top, and states are counted down to −12 eV, or −17 for Te 5s. A shell may have gaps between its marks, so its centre is a mean and needn't be a level. Weight in a distant band can pull a mark far out, and the centre too.", "The U lowers the filled states of the shell that it acts on and raises the empty ones, so these figures depend on its size.", "The shares of the highest filled and the lowest empty state are means over any states that are degenerate with them. Those within 0.3 eV can differ, since a flatter band nearby can outweigh that state.", "The rest of the states lies in shells that aren't named, such as most elements' outer s, or in no orbital, as between the atoms. Most metals' empty p shells aren't projected on, so their neighbours' counts and shares take in part of that weight.", "The d shell of Gd is wide enough to take in part of the neighbours' states, so its weight in the filled states can be too high.", "These states are calculated without spin–orbit coupling, which would split Gd 4f and Te 5p.", "The remaining notes are on the crystal's structure and ground state.", "In our tests on oxides, the gap in r²SCAN with a U missed measured ones by 0.5 eV on average, and was about as often too wide as too narrow.", "r²SCAN+U can choose the wrong magnetic order, or give one to a crystal that really has none."], "caution": "The crystal's structure or ground state is in some doubt; see the notes after the results.", "structure": {"cell": {"a": 5.137, "c": 9.899}, "sites": [["Gd", "2b", 0, 0, 0], ["Cr", "2c", "1/3", "2/3", 0.25], ["Te", "2d", "2/3", "1/3", 0.25], ["O", "12i", 0.0089, 0.3684, 0.6418]], "relaxed_in": "r²SCAN+U (U = 1 eV on Cr)", "starting_structure": "a calculated one from the Materials Project"}, "values": {"filled_shells": {"Gd 5d": {"electrons_per_atom": 1.0, "centre_eV": -3.77, "lower_mark_eV": -6.4, "upper_mark_eV": -1.7}, "Gd 4f": {"electrons_per_atom": 7.1, "centre_eV": -3.28, "lower_mark_eV": -3.6, "upper_mark_eV": -2.7}, "Cr 3d": {"electrons_per_atom": 4.1, "centre_eV": -1.9, "lower_mark_eV": -5.1, "upper_mark_eV": -0.1}, "Te 5s": {"electrons_per_atom": 0.7, "centre_eV": -9.88, "lower_mark_eV": -10.0, "upper_mark_eV": -7.6}, "Te 5p": {"electrons_per_atom": 1.2, "centre_eV": -6.09, "lower_mark_eV": -6.4, "upper_mark_eV": -4.4}, "O 2p": {"electrons_per_atom": 5.0, "centre_eV": -3.18, "lower_mark_eV": -6.0, "upper_mark_eV": -1.4}}, "shares_within_0.3_eV_of_the_valence_band_top_percent": {"Cr 3d": 59, "O 2p": 36, "Gd 5d": 1, "Te 5p": 1, "Te 5s": 1, "the rest": 3}, "shares_within_0.3_eV_of_the_conduction_band_bottom_percent": {"O 2p": 27, "Te 5s": 23, "Cr 3d": 17, "Gd 4f": 15, "Gd 5d": 10, "the rest": 8}, "shares_of_the_highest_filled_state_percent": {"Cr 3d": 56, "O 2p": 40, "Gd 5d": 1, "the rest": 2}, "shares_of_the_lowest_empty_state_percent": {"O 2p": 30, "Te 5s": 23, "Cr 3d": 12, "Gd 5d": 1, "the rest": 34}}, "ground_state": {"method": "r²SCAN+U", "program": "our DFT code", "energy_above_hull_meV_per_atom": 0, "magnetic_order": "antiferromagnetic"}, "notes_on_the_results": {"notes": ["The remaining notes are on the crystal's structure and ground state.", "Learned potentials relaxed some other structures of this formula and put them higher, and DFT didn't calculate them, so one may still be lower."]}, "run_times": {"this_property": ["Our DFT code, r²SCAN+U single point with density of states, 2 runs (36 atoms, 462-point k-mesh for the density of states, spin-polarised): 5.5 min (112 k-points) and 13 min (45 k-points) on 16 vCPUs (AMD EPYC)."]}}